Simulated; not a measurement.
{"formula": "V3S4", "space_group": "P6_3/m", "property": "relaxed structure and formation energy", "method": {"name": "r²SCAN", "program": "dft", "known_error": "On magnetic metals in our tests, it missed measured formation enthalpies by 0.08 eV per atom and volumes by 2% on average. Its competing phases and elements may have used any of our builds. Put on one zero, their energies agreed within 0.13 meV per atom in nine of ten, but about one magnetic run in fifty ended in another state."}, "notes": ["A learned potential took the relaxation's first steps, and DFT finished it. No distortion of lower symmetry was looked for, except any that an order of spins or orbitals brings, so the crystal may be unstable against one.", "The hull is built from a list of measured and predicted phases of these elements, in the same method. Most of those were relaxed by a learned potential and then loosely by DFT, which in a few left the potential's cell as it was.", "In our tests the cohesive energies of 22 transition metals missed by 0.4 eV per atom on average, and a compound carries its elements' errors in proportion.", "A label such as S1 counts that element's sites, in the structure's order.", "The formation energy is relative to bcc V and orthorhombic S₈.", "A real form can lie above another if it is made at high pressure or temperature. DFT can also misrank two forms, as r²SCAN puts rutile above anatase, and hcp Co above bcc.", "r²SCAN can give a metal moments that are too large, or that the real one lacks, and can choose the wrong order.", "r²SCAN's large moments on V made several metals' volumes over 5% too large in our tests."], "caution": "Some of these results are doubtful; see the notes after them.", "values": {"formation_energy_eV_per_atom": -1.256, "energy_above_hull_meV_per_atom": 47, "cohesive_energy_eV_per_atom": 4.95, "band_gap_eV": 0.0, "states_at_fermi_level_per_eV_per_atom": 0.15, "unenhanced_sommerfeld_coefficient_mJ_per_K2_per_mol_of_atoms": 0.36, "density_g_per_cm3": 3.62, "volume_Å3_per_atom": 18.4, "magnetic_order": "antiferromagnetic", "kind_of_order_is_decided_in_this_method": true, "net_moment_μB_per_formula_unit": 0.0, "dimensions_of_bonding": 3, "is_polar": false, "nearest_neighbours_Å": {"V–S": 2.38}, "neighbours": {"V": "6 S at 2.38 to 2.50 Å and 4 V (2 at 3.09 and 2 at 3.10 Å) [VS₆ octahedron, angles 82 to 99°]", "S1": "6 V at 2.48 Å", "S2": "4 V (2 at 2.38, 1 at 2.40 and 1 at 2.50 Å)"}, "lowest_mixture_of_other_formulas": [{"formula": "V5S6", "space_group": "P-31c", "share_of_atoms": 0.629, "formation_energy_eV_per_atom": -1.308, "structure_is_by_analogy": true}, {"formula": "V5S8", "space_group": "C2/m", "share_of_atoms": 0.371, "formation_energy_eV_per_atom": -1.2, "structure_is_from": "the Materials Project"}], "energy_above_that_mixture_meV_per_atom": 11}, "measured": ["Measured at 295 K: a = 9.118 Å and c = 3.303 Å (Bensch and Koy, Acta Crystallographica C, 1993; COD 2001605). The relaxed volume is 8.3% larger. In the measured cell, the relaxed fractional coordinates put every atom within 0.10 Å of its measured place. One V atom's 2 nearest V in the measured crystal lie at a mean of 2.86 Å, and in the relaxed one the same atoms lie at a mean of 3.09 Å. Either the calculation or the measurement may be at fault, since published coordinates are often much less sure than the cell.", "Measured: volume 16.91 Å³/atom (170 K, diffraction).", "Measured: volume 16.89 Å³/atom (100 K, diffraction).", "Measured: volume 16.99 Å³/atom (295 K, diffraction)."], "structure": {"cell": {"a": 9.297, "c": 3.442}, "sites": [["V", "6h", 0.4857, 0.1306, 0.25], ["S", "2c", "1/3", "2/3", 0.25], ["S", "6h", 0.3551, 0.3091, 0.25]], "relaxed_in": "r²SCAN", "before_relaxation": {"source": "a measured one from the Crystallography Open Database", "space_group": "P6_3/m", "cell": {"a": 9.118, "c": 3.303}, "sites": [["V", "6h", 0.4874, 0.1216, 0.25], ["S", "2c", "1/3", "2/3", 0.25], ["S", "6h", 0.3474, 0.2971, 0.25]]}}, "notes_on_the_results": {"notes": ["The states at the Fermi level are averaged over about 0.1 eV. Its bands overlap so little that this average may be what gives it most of them, so they and the Sommerfeld coefficient are only rough.", "Its volume ends 8% larger than in the measured structure from which it began, which is beyond the usual error.", "Through its 6 S, V shares faces with 2 V, edges with 4 V, and corners with 8 V (V–S–V 129 to 138°).", "The crystal lies 47 meV per atom above another structure of this formula, a measured one (COD 1537894) in space group C2/m. That structure has a formation energy of −1.304 eV per atom and 16.6 Å³ per atom, and is listed with 7 atoms in its primitive cell. On its own mesh of k-points, that structure's gap is zero in r²SCAN (a full calculation may find another magnetic order, and a gap that differs by about 1 eV).", "The relaxed crystal is itself among the listed phases, one from the Materials Project, and the Materials Project or the COD lists a sample in its space group.", "A non-collinear magnetic order, of which none was calculated, is likely to be lower.", "In its magnetic order, a distortion strains the crystal by up to 0.8% and shifts atoms by up to 0.04 Å, which is averaged out in the structure that is given. Before that averaging, 1/3 of V has 6 S at 2.36 to 2.49 Å, 1/3 has 6 S at 2.35 to 2.51 Å and 1/3 has 6 S at 2.36 to 2.50 Å.", "Any gap is under 0.05 eV, as the valence and conduction bands touch or nearly do.", "Its bands, in r²SCAN, touch or overlap only slightly, and that functional can close a real gap."]}, "run_times": {"relaxation_and_ground_state": ["r²SCAN single point, 3 runs (14 atoms): from 9 s (300 k-points, light settings) to 38 s (63 k-points, spin-polarised) on 4 vCPUs (AMD EPYC), summing to 57 s.", "r²SCAN single point, 22 runs (spin-polarised): from 7 s (14 atoms, 300 k-points, light settings) to 2.6 min (28 atoms, 324 k-points) on 16 vCPUs (AMD EPYC), summing to 12 min.", "r²SCAN relaxation (14 atoms, 192 k-points, spin-polarised, 6 steps): 4 s on one H100 GPU.", "r²SCAN relaxation, 8 runs (spin-polarised): from 13 s (14 atoms, 64 k-points, 2 steps) to 1.8 min (14 atoms, 192 k-points, 12 steps) on 16 vCPUs (AMD EPYC), summing to 6.9 min.", "r²SCAN single point, 5 runs (spin-polarised, light settings): from 82 s (14 atoms, 300 k-points) to 8.4 min (28 atoms, 216 k-points) on 16 vCPUs (AMD EPYC), summing to 22 min.", "r²SCAN single point with band energies, 3 runs (28 atoms, 324 k-points, spin-polarised): from 55 s (bands at 15 k-points) to 2.9 min (bands at 259 k-points) on 16 vCPUs (AMD EPYC), summing to 5.5 min.", "Together these used 12 vCPU-hours and 4 s of an H100."]}}